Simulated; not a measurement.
{"formula": "ZrRuRhIn", "space_group": "F-43m", "property": "optical response and colour of a metal", "method": {"name": "r²SCAN", "program": "dft", "known_error": "In our tests on 21 metals, its reflectance near 633 nm missed the measured one by 4 percentage points in the median, but by 19 to 28 in copper, TiN and AuAl₂, and in an earlier test by 38 in VN."}, "notes": ["The spectrum is that of independent particles, without local fields or spin–orbit coupling. The free electrons' damping isn't calculated, but taken as 0.1 eV. The transitions between bands are smeared by 0.1 eV, and their lifetimes, which would smooth peaks and dips, are left out.", "A reflectance is a flat surface's at normal incidence, and the colour is that of its mirror reflection in daylight. They and ε are means over polarisations. The film is free-standing and has that mean ε, and the sunlight is AM1.5G. The sphere is far smaller than the wavelength, and a value for a range is a mean over photon energy. The dip is the lowest clear local minimum from 390 to 750 nm, and its place is only rough.", "The lowest plasmon is taken as the first energy at which ε₁ rises through zero with an ε₂ under 2, or under 5 if that zero is sharp. The strongest peak of energy loss can lie far higher. Over 8 eV ε₁ often grazes zero, so the plasmon can be many eV wide, and another zero could have counted. Its energy hasn't been tested against measurement."], "structure": {"cell": {"a": 6.449}, "sites": [["Zr", "4a", 0, 0, 0], ["Ru", "4c", 0.25, 0.25, 0.25], ["Rh", "4d", 0.75, 0.75, 0.75], ["In", "4b", 0.5, 0.5, 0.5]], "relaxed_in": "r²SCAN", "starting_structure": "a calculated one from the Alexandria database"}, "values": {"unscreened_plasma_energy_of_free_electrons_eV": 1.89, "lowest_plasmon_eV": 13.94, "interband_onset_eV": null, "reflectance_percent": {"450 nm": 48, "550 nm": 47, "633 nm": 50, "650 nm": 52}, "permittivity_at_633_nm": {"ε1": 3.6, "ε2": 19}, "dip_in_reflectance": {"wavelength_nm": 520, "reflectance_percent": 41}, "interband_ε2": {"0.5 eV": 40, "0.75 eV": 35, "1 eV": 32, "1.25 eV": 31, "1.5 eV": 30, "2 eV": 18, "3 eV": 22, "5 eV": 11}, "colour_CIELAB": {"L*": 73, "a*": 5, "b*": -1, "C*": 6}, "sunlight_absorbed_by_an_opaque_piece_percent": 47, "daylight_through_a_10_nm_film_percent": 27, "absorption_of_a_small_sphere_in_water_um2_per_um3": {"400 to 700 nm": 9.9, "700 to 1350 nm": 3.8}, "mean_interband_ε2_from_800_to_2500_nm": 33}, "ground_state": {"method": "r²SCAN", "program": "dft", "energy_above_hull_meV_per_atom": 0, "magnetic_order": "none"}, "notes_on_the_results": {"notes": ["The mean ε₁ first rises through zero at 0.20 eV, but with an ε₂ of 64 that is too damped to count as a plasmon. The lowest zero that is sharp, or has little loss, is the plasmon at 13.94 eV.", "Up to 8 eV, the mean ε₂ of the transitions between bands has local peaks of 41 at 0.4 eV and 22 at 3.0 eV. It is already over 1 at 0.3 eV, the lowest energy that is looked at, so no onset is given. A clear window, in which it stays under 1 just above the plasmon, is looked for only where the plasmon lies under 5 eV.", "Between 0.5 and 5 eV, a small sphere of it in water absorbs with its most prominent peak at 2.32 eV, where its cross-section for each volume is 12 μm² per μm³ and ε is 5.8 + 15i. By 5 eV that cross-section has risen further, to 50. The sphere's plasmon needs ε₁ near −3.5 and a small ε₂."]}, "run_times": {"this_property": ["r²SCAN single point with independent-particle optics (4 atoms, 1,024 k-points, 36 empty bands): 2.7 min on 4 vCPUs (AMD EPYC)."]}}